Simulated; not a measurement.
{"formula": "Sr3Ag4Sb4", "space_group": "Immm", "property": "optical response and colour of a metal", "method": {"name": "r²SCAN+rVV10", "program": "dft", "known_error": "In our tests on 21 metals, its reflectance near 633 nm missed the measured one by 4 percentage points in the median, but by 19 to 28 in copper, TiN and AuAl₂, and in an earlier test by 38 in VN."}, "notes": ["The spectrum is that of independent particles, without local fields or spin–orbit coupling. The free electrons' damping isn't calculated, but taken as 0.1 eV. The transitions between bands are smeared by 0.1 eV, and their lifetimes, which would smooth peaks and dips, are left out.", "A reflectance is a flat surface's at normal incidence, and the colour is that of its mirror reflection in daylight. They and ε are means over polarisations. The film is free-standing and has that mean ε, and the sunlight is AM1.5G. The sphere is far smaller than the wavelength, and a value for a range is a mean over photon energy.", "r²SCAN+rVV10 puts the filled d bands of Ag too high, so any transitions from them begin too low, in a true metal by some tenths of an eV.", "The lowest plasmon is taken as the first energy at which ε₁ rises through zero with an ε₂ under 2, or under 5 if that zero is sharp. The strongest peak of energy loss can lie far higher. Over 8 eV ε₁ often grazes zero, so the plasmon can be many eV wide, and another zero could have counted. Its energy hasn't been tested against measurement."], "values": {"unscreened_plasma_energy_of_free_electrons_eV": 2.19, "least_unscreened_plasma_energy_over_polarisations_eV": 0.77, "polarisation_of_plasmon_and_onset": "along b", "lowest_plasmon_eV": 12.06, "interband_onset_eV": null, "reflectance_percent": {"450 nm": 47, "550 nm": 45, "633 nm": 40, "650 nm": 40}, "permittivity_at_633_nm": {"ε1": 16, "ε2": 9.8}, "interband_ε2": {"0.5 eV": 5.5, "0.75 eV": 3.7, "1 eV": 6.3, "1.25 eV": 6.8, "1.5 eV": 7.7, "2 eV": 10, "3 eV": 19, "5 eV": 5.4}, "colour_CIELAB": {"L*": 72, "a*": -3, "b*": -3, "C*": 4}, "sunlight_absorbed_by_an_opaque_piece_percent": 59, "daylight_through_a_10_nm_film_percent": 26, "width_of_hyperbolic_range_eV": 0.29, "absorption_of_a_small_sphere_in_water_um2_per_um3": {"400 to 700 nm": 8.5, "700 to 1350 nm": 3.5}, "mean_interband_ε2_from_800_to_2500_nm": 5.9}, "structure": {"cell": {"a": 4.844, "b": 7.464, "c": 15.777}, "sites": [["Sr", "2a", 0, 0, 0], ["Sr", "4j", 0.5, 0, 0.369], ["Ag", "8l", 0, 0.3086, 0.3303], ["Sb", "4h", 0, 0.1941, 0.5], ["Sb", "4i", 0, 0, 0.2171]], "relaxed_in": "r²SCAN+rVV10", "starting_structure": "a calculated one, made by putting other elements into a structure from the Materials Project or the Crystallography Open Database and relaxing it with the learned potential PET-OMat"}, "ground_state": {"method": "r²SCAN+rVV10", "program": "dft", "energy_above_hull_meV_per_atom": 7, "magnetic_order": "none"}, "notes_on_the_results": {"notes": ["The free electrons' plasma energy is 2.19 eV (2.4 along a, 2.8 along b and 0.8 along c). The plasmon is given for light polarised along b, where the crystal conducts best. That polarisation's ε₁ first rises through zero at 0.71 eV, but with an ε₂ of 6.3 that is too damped to count as a plasmon. The lowest zero that is sharp, or has little loss, is the plasmon at 12.06 eV.", "Up to 8 eV, the mean ε₂ of the transitions between bands has a local peak of 19 at 3.0 eV. For light polarised along b, the ε₂ of the transitions between bands is already over 1 at 0.3 eV, the lowest energy that is looked at, so no onset is given. A clear window, in which it stays under 1 just above the plasmon, is looked for only where the plasmon lies under 5 eV.", "At 633 nm, depending on the polarisation, it reflects 36% along a, 41% along b and 44% along c, a contrast of 7 points by the unrounded values.", "Between 0.5 and 5 eV, a small sphere of it in water absorbs with its most prominent peak at 0.68 eV, where its cross-section for each volume is 6.6 μm² per μm³ and ε is −1.6 + 6.5i for the polarisation that absorbs most. By 5 eV that cross-section has risen further, to 97. The sphere's plasmon needs ε₁ near −3.5 and a small ε₂.", "From 0.3 eV, the lowest energy that is looked at, to 0.59 eV the crystal is hyperbolic: ε₁ is negative for one polarisation and positive for another, and in both larger in size than ε₂. The loss matters least at 0.40 eV, where ε is −27 + 22i along a, −35 + 20i along b and 13 + 3.3i along c. Its upper end is set by the negative ε₁, and just beyond it ε is −7.3 + 7.7i along b."]}, "run_times": {"this_property": ["r²SCAN+rVV10 single point with independent-particle optics (11 atoms, 240 k-points, 120-point k-mesh for the optics, 178 bands, k·p interpolation between the k-points): 42 s on 16 vCPUs (AMD EPYC)."]}}